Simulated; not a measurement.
{"formula": "Zr2Zn2In", "space_group": "P4/mbm", "property": "optical response and colour of a metal", "method": {"name": "r²SCAN", "program": "dft", "known_error": "In our tests on 21 metals, its reflectance near 633 nm missed the measured one by 4 percentage points in the median, but by 19 to 28 in copper, TiN and AuAl₂, and in an earlier test by 38 in VN."}, "notes": ["The spectrum is that of independent particles, without local fields or spin–orbit coupling. The free electrons' damping isn't calculated, but taken as 0.1 eV. The transitions between bands are smeared by 0.1 eV, and their lifetimes, which would smooth peaks and dips, are left out.", "A reflectance is a flat surface's at normal incidence, and the colour is that of its mirror reflection in daylight. They and ε are means over polarisations. The film is free-standing and has that mean ε, and the sunlight is AM1.5G. The sphere is far smaller than the wavelength, and a value for a range is a mean over photon energy.", "The lowest plasmon is taken as the first energy at which ε₁ rises through zero with an ε₂ under 2, or under 5 if that zero is sharp. The strongest peak of energy loss can lie far higher."], "caution": "The crystal's structure or ground state is in some doubt; see the notes after the results.", "structure": {"cell": {"a": 7.374, "c": 3.488}, "sites": [["Zr", "4g", 0.1774, 0.6774, 0], ["Zn", "4h", 0.3814, 0.8814, 0.5], ["In", "2b", 0, 0, 0.5]], "relaxed_in": "r²SCAN", "starting_structure": "a calculated one from the Alexandria database"}, "values": {"unscreened_plasma_energy_of_free_electrons_eV": 2.69, "least_unscreened_plasma_energy_over_polarisations_eV": 2.36, "polarisation_of_plasmon_and_onset": "along c", "lowest_plasmon_eV": 6.21, "interband_onset_eV": null, "reflectance_percent": {"450 nm": 50, "550 nm": 50, "633 nm": 52, "650 nm": 52}, "permittivity_at_633_nm": {"ε1": 5.3, "ε2": 19}, "interband_ε2": {"0.5 eV": 18, "0.75 eV": 38, "1 eV": 42, "1.25 eV": 39, "1.5 eV": 26, "2 eV": 19, "3 eV": 15, "5 eV": 9.3}, "colour_CIELAB": {"L*": 76, "a*": 1, "b*": 0, "C*": 1}, "sunlight_absorbed_by_an_opaque_piece_percent": 45, "daylight_through_a_10_nm_film_percent": 23, "width_of_hyperbolic_range_eV": 0.0, "absorption_of_a_small_sphere_in_water_um2_per_um3": {"400 to 700 nm": 14, "700 to 1350 nm": 4.6}, "mean_interband_ε2_from_800_to_2500_nm": 35}, "ground_state": {"method": "r²SCAN", "program": "dft", "energy_above_hull_meV_per_atom": 47, "magnetic_order": "none"}, "notes_on_the_results": {"notes": ["The free electrons' plasma energy is 2.69 eV (2.4 across c and 3.3 along c). The plasmon is given for light polarised along c, where the crystal conducts best. That polarisation's ε₁ first rises through zero at 0.41 eV, but with an ε₂ of 28 that is too damped to count as a plasmon. The lowest zero that is sharp, or has little loss, is the plasmon at 6.21 eV. By axis, the lowest plasmons are: none under 8 eV (a zero at 0.34 eV is too damped) across c and 6.21 eV (a zero at 0.41 eV is too damped) along c.", "Up to 8 eV, the mean ε₂ of the transitions between bands has local peaks of 42 at 1.0 eV and 8.8 at 6.9 eV. For light polarised along c, the ε₂ of the transitions between bands is already over 1 at 0.3 eV, the lowest energy that is looked at, so no onset is given. A clear window, in which it stays under 1 just above the plasmon, is looked for only where the plasmon lies under 5 eV.", "At 633 nm, by axis, ε is 11 + 20i across c and −5.6 + 17i along c. Depending on the polarisation, it reflects 49% across c and 58% along c, a contrast of 10 points by the unrounded values.", "The absorption of a small sphere of it in water has no strong, clear peak between 0.5 and 5 eV, but rises to 58 μm² per μm³ by 5 eV. The sphere's plasmon needs ε₁ near −3.5 and a small ε₂.", "From 1.25 eV to 2.20 eV, ε₁ is negative for one polarisation and positive for another, and that is the widest of several such stretches. But to count as hyperbolic it has to be larger in size than ε₂ in both, and no such range is 0.05 eV wide. Within that stretch it comes nearest at 1.70 eV, where ε is 6.7 + 16i across c and −9.6 + 24i along c.", "The remaining notes are on the crystal's structure and ground state.", "Started from a learned potential's guess instead, DFT relaxes the crystal into another form, with space group P4/mbm and 19.07 Å³ per atom, which is 22 meV per atom lower.", "The crystal lies 47 meV per atom above another structure of this formula, one from OQMD in space group Cmmm."]}, "run_times": {"this_property": ["r²SCAN single point with independent-particle optics (10 atoms, 350 k-points, 175-point k-mesh for the optics, 138 bands, k·p interpolation between the k-points): 88 s on 4 vCPUs (Intel Xeon)."]}}